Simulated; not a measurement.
{"formula": "CoPt", "space_group": "P4/mmm", "property": "dilute substitutional solute", "of": {"solute": "Ti"}, "method": {"name": "r²SCAN supercell, relaxed in a fixed cell and corrected for its strain", "program": "dft", "known_error": "In pure non-magnetic metals, plain r²SCAN missed 22 measured heats of solution by 0.13 eV on average and up to 0.5, 32 changes of volume by 0.6 Å³ and up to 3.8, with transition metals' the worst, and 18 bindings with a vacancy by 0.07 eV and up to 0.2, and all three heats at saturation were 0.3 to 0.7 eV too high; no compound was checked; no magnet was checked in this functional."}, "notes": ["Those differ slightly, which adds to the error of any difference between the runs, and can by itself fail a check.", "One atom of Ti took the place of one of Co or Pt in a ferromagnetic supercell of 64 atoms that repeats every 10.6 Å, and the atoms were relaxed in the fixed cell. Each of two unlike sites was calculated.", "No site between the atoms was calculated. Each relaxation kept its starting symmetry, so a lower form with less would have been missed. Zero-point motion and the entropy of vibrations are left out.", "The values leave out spin–orbit coupling.", "The remaining notes are on the crystal's structure and ground state.", "r²SCAN puts the magnetic metals Cr, Fe and Co too low in energy beside many of their compounds, so one that has been made can seem unstable, most of all where that element is among its competing phases.", "r²SCAN can give a metal moments that are too large, or that the real one lacks, and can choose the wrong order."], "values": {"replaces": "Co", "heat_of_solution_from_its_element_eV": -2.61, "chemical_potential_of_the_replaced_atom_for_that_heat_from_its_element_eV": -0.1, "heat_of_solution_at_saturation_eV": 0.52, "change_of_volume_Å3_per_solute_atom": 4.1, "solute_moment_μB": -0.3}, "structure": {"cell": {"a": 2.675, "c": 3.732}, "sites": [["Co", "1a", 0, 0, 0], ["Pt", "1d", 0.5, 0.5, 0.5]], "relaxed_in": "r²SCAN", "starting_structure": "a measured one from the Crystallography Open Database"}, "ground_state": {"method": "r²SCAN", "program": "dft", "energy_above_hull_meV_per_atom": 2, "magnetic_order": "ferromagnetic"}, "notes_on_the_results": {"notes": ["Its heat of solution on Co is −2.61 eV, counted from ω-Ti (space group P6/mmm, lower in r²SCAN than its usual form), so dissolving it gives off heat. That is for the growth of the host that favours the solute most, with a chemical potential, counted from the element at 0 K, of −0.10 eV for Co, in equilibrium with solid CoPt₂ from Alexandria. It would be −1.09 eV on Pt, in the growth that favours each. At saturation the heat on Co is 0.52 eV, with chemical potentials, counted from the elements at 0 K, of −3.13 eV for Ti and −0.10 eV for Co, in equilibrium with solid Co₃Pt from the Materials Project and solid TiPt₃ from the Materials Project. The higher that is, the less dissolves.", "Relaxing moves the nearest atoms: 8 Pt by under 0.01 Å on average; 4 Co by 0.07 Å outwards on average. By the cell's stress and the host's bulk modulus, each atom of Ti would swell the crystal by 4.1 Å³, or 31% of a mean atom's volume. The Ti has a moment of 0.33 μB, against the host's. It changes the crystal's net moment by −3.75 μB."]}, "run_times": {"this_property": ["Choice of a supercell: 5 s on 16 vCPUs (Intel Xeon).", "r²SCAN single point, 3 runs (2 atoms, 6,144 k-points, spin-polarised): 11 to 41 s each on 4 vCPUs, summing to 93 s.", "r²SCAN single point, 4 runs (64 atoms, spin-polarised): from 52 s (16 k-points) to 5.1 min (192 k-points) on 16 vCPUs (AMD EPYC), summing to 11 min.", "r²SCAN relaxation in a fixed cell, 4 runs (64 atoms, 16 k-points, spin-polarised): from 66 s (4 steps) to 2.2 min (5 steps) on 16 vCPUs (AMD EPYC), summing to 6.7 min.", "r²SCAN single point, with its SCF unconverged (64 atoms, 16 k-points, spin-polarised): 7.1 min on 16 vCPUs (AMD EPYC).", "r²SCAN single point (64 atoms, 16 k-points, spin-polarised): 17 min on 32 vCPUs (AMD EPYC).", "r²SCAN single point (64 atoms, 16 k-points, spin-polarised): 3.8 min on 16 vCPUs (AMD EPYC).", "Together these used 17 vCPU-hours.", "Its runs, timed or not, include those on the perfect crystal, but not any shared ones behind its elements' energies and its competing phases."]}}